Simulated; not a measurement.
{"formula": "FeSn3Te", "space_group": "Pm-3m", "property": "band gap under pressure", "method": {"name": "r²SCAN+rVV10, from cells of slightly less and more volume with the shape and atoms relaxed, at 0 K", "program": "dft", "known_error": "In our tests of r²SCAN on nine mostly stiff crystals without moments, the gap's dE/d ln V was on average 1.0 eV from the measured one and its dE/dP 7 meV per GPa, though a soft crystal's error per GPa can be many times that."}, "notes": ["The remaining notes are on the crystal's structure and ground state.", "r²SCAN puts the magnetic metals Cr, Fe and Co too low in energy beside many of their compounds, so this crystal's energy above the hull may be too high."], "caution": "Some of these results are doubtful; see the notes after them.", "values": {"gap_slope_with_pressure_meV_per_GPa": -33.1, "gap_slope_with_log_volume_eV": 2.62, "least_direct_gap_slope_with_log_volume_eV": -0.61, "hydrostatic_bulk_modulus_GPa": 79.2}, "structure": {"cell": {"a": 4.952}, "sites": [["Fe", "1a", 0, 0, 0], ["Sn", "3d", 0.5, 0, 0], ["Te", "1b", 0.5, 0.5, 0.5]], "relaxed_in": "r²SCAN+rVV10", "starting_structure": "a calculated one from the Alexandria database"}, "ground_state": {"method": "r²SCAN+rVV10", "program": "dft", "energy_above_hull_meV_per_atom": 182, "band_gap_eV": 0.1, "band_gap_with_spin_orbit_eV": 0.0, "magnetic_order": "none"}, "notes_on_the_results": {"notes": ["With 1% less and more volume (steps of 0.01 in ln V), and the shape and atoms relaxed, the pressure changes by +0.81 and −0.77 GPa, which is a bulk modulus of 79.2 GPa.", "The r²SCAN+rVV10 gap changes by −26 meV when squeezed and by +26 meV when stretched, so dE/d ln V is 2.62 eV and dE/dP is −33.1 meV per GPa.", "The least direct gap changes by +6 meV when squeezed and by −6 meV when stretched, so its dE/d ln V is −0.61 eV and its dE/dP is 7.7 meV per GPa.", "A slope of under 1 eV in the volume is within the method's error, so even its sign is unsure.", "Spin–orbit coupling closes the gap in r²SCAN+rVV10, so these values, which leave it out, may be far off.", "The remaining notes are on the crystal's structure and ground state.", "In r²SCAN+rVV10, a gap as narrow as this crystal's is often half the real one, or less."]}, "run_times": {"this_property": ["r²SCAN+rVV10 relaxation in a fixed cell, 3 runs (5 atoms, 500 k-points, 1 step): 8 to 9 s each on 4 vCPUs (Intel Xeon), summing to 26 s.", "r²SCAN+rVV10 single point with band energies, 3 runs (5 atoms, 256 k-points, bands at 73 k-points): 11 s each on 4 vCPUs (Intel Xeon), summing to 33 s.", "Together these used 3.9 vCPU-minutes."]}}